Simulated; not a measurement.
{"formula": "RbCeTe4", "space_group": "P4/nbm", "property": "relaxed structure and formation energy", "method": {"name": "r²SCAN+rVV10", "program": "dft"}, "notes": ["A learned potential took the relaxation's first steps, and DFT finished it. No distortion of lower symmetry was looked for, except any that an order of spins or orbitals brings, so the crystal may be unstable against one.", "The values with spin–orbit coupling rest on a further run, with no atom moved and the spins started along c. All the others leave it out.", "The hull is built from a list of measured and predicted phases of these elements, in the same method. Most of those were relaxed by a learned potential and then loosely by DFT, which in a few left the potential's cell as it was.", "The formation energy is relative to bcc Rb, fcc Ce and trigonal Te.", "Our list of phases has no other structure of this formula, so none was compared.", "r²SCAN leaves the 4f electron of trivalent Ce at the Fermi level, which can make an insulator a metal. A partly filled 4f shell has several states in r²SCAN, and a calculation can end in one that is up to 0.1 eV per atom above the lowest.", "Its gap is called direct or indirect in the zone of the magnetic cell, which is twice as large as the crystal's primitive cell and folds its bands.", "Beside the open 4f shell of trivalent Ce, Eu or Yb, the gap in r²SCAN+rVV10 usually opens at the 4f levels, and was 4 to 8 times too narrow in our tests on five oxides.", "r²SCAN+rVV10 can choose the wrong magnetic order, or give one to a crystal that really has none.", "The moment on Ce is the spin alone, without the orbital moment, which opposes the spin and is usually larger."], "caution": "Some of these results are doubtful; see the notes after them.", "values": {"formation_energy_eV_per_atom": -1.133, "energy_above_hull_meV_per_atom": 5, "cohesive_energy_eV_per_atom": 3.67, "band_gap_eV": 0.68, "gap_is_direct": false, "least_direct_gap_eV": 0.72, "density_g_per_cm3": 5.56, "volume_Å3_per_atom": 36.61, "magnetic_order": "antiferromagnetic", "kind_of_order_is_decided_in_this_method": false, "net_moment_μB_per_formula_unit": 0.0, "formation_energy_with_spin_orbit_eV_per_atom": -1.127, "band_gap_with_spin_orbit_eV": 0.62, "dimensions_of_bonding": 3, "is_polar": false, "nearest_neighbours_Å": {"Te–Te": 2.79, "Ce–Te": 3.29, "Rb–Te": 3.75}, "neighbours": {"Rb": "8 Te at 3.75 Å", "Ce": "8 Te at 3.29 Å [CeTe₈ square antiprism]", "Te": "1 Te at 2.79 Å, 2 Ce at 3.29 Å and 2 Rb at 3.75 Å"}, "lowest_mixture_of_other_formulas": [{"formula": "CeTe3", "space_group": "Cmcm", "share_of_atoms": 0.533, "formation_energy_eV_per_atom": -1.173, "structure_is_from": "the Materials Project"}, {"formula": "Rb2Te3", "space_group": "Pnma", "share_of_atoms": 0.333, "formation_energy_eV_per_atom": -0.872, "structure_is_from": "the Materials Project"}, {"formula": "RbCeTe2", "space_group": "R-3m", "share_of_atoms": 0.133, "formation_energy_eV_per_atom": -1.664, "structure_is_from": "the Materials Project"}], "energy_above_that_mixture_meV_per_atom": 5}, "structure": {"origin_choice": 2, "cell": {"a": 6.968, "c": 9.049}, "sites": [["Rb", "2a", 0.25, 0.25, 0], ["Ce", "2b", 0.25, 0.25, 0.5], ["Te", "8m", 0.1082, 0.8918, 0.2899]], "relaxed_in": "r²SCAN+rVV10", "before_relaxation": {"source": "a calculated one from the Open Quantum Materials Database", "space_group": "P4/nbm", "origin_choice": 2, "cell": {"a": 7.015, "c": 9.336}, "sites": [["Rb", "2a", 0.25, 0.25, 0], ["Ce", "2b", 0.25, 0.25, 0.5], ["Te", "8m", 0.1073, 0.8927, 0.2906]]}}, "notes_on_the_results": {"notes": ["Through its 8 Te, Ce shares edges with 4 Ce. That count leaves out Rb.", "The relaxed crystal is itself among the listed phases, one built by analogy.", "The magnetic order is undecided, since the lowest states are too close to rank with confidence.", "The gap depends on the order: in r²SCAN+rVV10 and on the same k-points, another state, with a net moment of 1.0 μB per formula unit, has a gap that is 0.07 eV narrower.", "An earlier run with moments ended about 38 meV per atom below the ground state that is given, in a state of the electrons that the final runs didn't find again. So the crystal's energy is probably too high by about that, and the differences between its magnetic orders are in doubt."], "on_the_method": {"known_error": "On compounds with a large volume per atom in our tests, it missed measured formation enthalpies by 0.06 eV per atom and volumes by 1.7% on average. Its competing phases and elements may have used any of our builds. Put on one zero, their energies agreed within 0.13 meV per atom in nine of ten, but about one magnetic run in fifty ended in another state."}}, "run_times": {"relaxation_and_ground_state": ["The learned potential PET-MAD, first guess at the structure, which DFT may not use (12 atoms): 13 s on 4 vCPUs (Intel Xeon).", "r²SCAN+rVV10 single point, 4 runs (12 atoms, spin-polarised): from 65 s (32 k-points, light settings) to 2.6 min (36 k-points) on 4 vCPUs (Intel Xeon), summing to 6.7 min.", "r²SCAN+rVV10 single point, 9 runs (spin-polarised): from 51 s (24 atoms, 18 k-points, light settings) to 58 min (24 atoms, 48 k-points) on 16 vCPUs, summing to 75 min.", "r²SCAN+rVV10 relaxation, 5 runs (spin-polarised): from 77 s (12 atoms, 96 k-points, 2 steps) to 8.0 min (24 atoms, 36 k-points, 7 steps) on 16 vCPUs, summing to 15 min.", "r²SCAN+rVV10 relaxation, 3 runs (24 atoms, spin-polarised): from 8.4 min (48 k-points, 2 steps) to 31 min (36 k-points, 7 steps) on 32 vCPUs (Intel Xeon), summing to 51 min.", "r²SCAN+rVV10 single point (12 atoms, 36 k-points, light settings): 10 s on 4 vCPUs (Intel Xeon).", "r²SCAN+rVV10 relaxation, with its SCF unconverged (24 atoms, 48 k-points, spin-polarised): 11 min on 16 vCPUs (Intel Xeon).", "r²SCAN+rVV10 single point with band energies, 4 runs (24 atoms, spin-polarised): from 51 s (18 k-points, bands at 13 k-points) to 19 min (48 k-points, bands at 69 k-points) on 16 vCPUs, summing to 32 min.", "r²SCAN+rVV10+SOC single point with band energies (24 atoms, 18 k-points, bands at 13 k-points): 12 min on 16 vCPUs (AMD EPYC).", "Together these used 67 vCPU-hours."]}}